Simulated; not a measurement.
{"formula": "Eu2Co2O2SeS", "space_group": "P3m1", "property": "Mössbauer parameters", "of": {"nucleus": "151Eu"}, "method": {"name": "r²SCAN", "program": "dft", "known_error": "In our tests its isomer shifts missed 26 measured ones by 1.3 mm/s on average, of a range of 14."}, "notes": ["The parameters are for atoms at rest. Velocities are for the γ ray of 21.54 keV. The coupling is eQVzz, for the ground level's tabulated quadrupole moment Q of +903 mb (Stone, IAEA, INDC(NDS)-0833, 2021). A site's number counts its element's sites in the structure's order.", "The isomer shift is against EuF₃, from the density at the nucleus by a straight line that is fitted to the measured shifts of 26 sites. It spreads the shifts of Eu(II) about half as widely again as they are measured. For Eu(III) it has held only in oxides and a fluoride. Beside Cl and Br, r²SCAN left that ion partly divalent, and its shift 4 mm/s too low. We haven't compared this nucleus's calculated couplings with measured ones.", "Spin–orbit coupling is left out, which can move the gradients at and beside Eu. In our tests it moved some heavy elements' by next to nothing, and Bi's in Bi₂Se₃ by over half.", "The gradients are those of the magnetic state, whose order, uneven filling of the orbitals or slight distortion can give a site a gradient or an asymmetry that the structure's symmetry forbids.", "In a metal, Eu that is really trivalent or of intermediate valence can come out too nearly divalent, with a shift that is several mm/s too low.", "The remaining notes are on the crystal's structure and ground state.", "r²SCAN can make the volume of a compound of divalent Eu 5% too small.", "r²SCAN can give a metal moments that are too large, or that the real one lacks, and can choose the wrong order.", "r²SCAN puts the magnetic metals Cr, Fe and Co too low in energy beside many of their compounds, so this crystal's energy above the hull may be too high."], "caution": "The crystal's structure or ground state is in some doubt; see the notes after the results.", "values": {"sites": {"Eu1": {"isomer_shift_mm_per_s": -8.1, "quadrupole_coupling_mm_per_s": null}, "Eu2": {"isomer_shift_mm_per_s": -8.0, "quadrupole_coupling_mm_per_s": null}}, "mean_isomer_shift_mm_per_s": -8.0}, "structure": {"cell": {"a": 3.908, "c": 10.864}, "sites": [["Eu", "1a", 0, 0, 0], ["Eu", "1b", "1/3", "2/3", 0.4848], ["Co", "1c", "2/3", "1/3", 0.2534], ["Co", "1c", "2/3", "1/3", 0.7668], ["O", "1c", "2/3", "1/3", 0.4265], ["O", "1c", "2/3", "1/3", 0.939], ["Se", "1a", 0, 0, 0.6869], ["S", "1b", "1/3", "2/3", 0.1896]], "relaxed_in": "r²SCAN", "starting_structure": "a calculated one from the Open Quantum Materials Database"}, "ground_state": {"method": "r²SCAN", "program": "dft", "energy_above_hull_meV_per_atom": 7, "magnetic_order": "ferrimagnetic"}, "notes_on_the_results": {"notes": ["At Eu1 the calculation gives a quadrupole coupling eQVzz of +22.46 mm/s, from Vzz = +17.9 along c and η = 0, with Vzz in 10²¹ V/m².", "At Eu2 the calculation gives a quadrupole coupling eQVzz of +22.47 mm/s, from Vzz = +17.9 along c and η = 0, with Vzz in 10²¹ V/m².", "No quadrupole coupling is given as a value, since the f shell isn't half full, and this calculation can't be relied on for which of its orbitals are filled.", "No hyperfine field is given, since in our tests at Eu and Gd its contact part was 3 to 8 times the whole measured field.", "The remaining notes are on the crystal's structure and ground state.", "r²SCAN puts europium's filled 4f states too high, which often closes a gap, and then makes its magnetic order unreliable. In that functional the crystal's electrons nearly fill whole bands, so the real one may well be a semiconductor."]}, "run_times": {"this_property": ["r²SCAN single point with electric field gradients, 2 runs (8 atoms, spin-polarised): 2.3 min (1,536 k-points) and 4.0 min (3,087 k-points) on 16 vCPUs (Intel Xeon)."]}}